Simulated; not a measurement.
{"formula": "Sc3GaAl", "space_group": "Cmcm", "property": "a calculation that gave no result", "of": {"calculation": "magnetocrystalline anisotropy", "settings": {"functional": "r2SCAN", "self-consistent": false}}, "method": {"name": "magnetocrystalline anisotropy, for the crystal as relaxed in r²SCAN", "program": "dft"}, "notes": ["The remaining notes are on the crystal's structure and ground state.", "r²SCAN can give a metal moments that are too large, or that the real one lacks, and can choose the wrong order."], "caution": "The crystal's structure or ground state is in some doubt; see the notes after the results.", "structure": {"cell": {"a": 4.769, "b": 17.741, "c": 4.764}, "sites": [["Sc", "4c", 0, 0.0594, 0.25], ["Sc", "4c", 0, 0.2498, 0.25], ["Sc", "4c", 0, 0.4393, 0.25], ["Ga", "4c", 0, 0.654, 0.25], ["Al", "4c", 0, 0.8462, 0.25]], "relaxed_in": "r²SCAN", "starting_structure": "a calculated one from the Alexandria database"}, "ground_state": {"method": "r²SCAN", "program": "dft", "energy_above_hull_meV_per_atom": 83, "magnetic_order": "ferromagnetic", "kind_of_order_is_decided_in_this_method": false}, "notes_on_the_results": {"notes": ["The anisotropy is not settled, since the spins' response to spin–orbit coupling could not be solved.", "The remaining notes are on the crystal's structure and ground state.", "The magnetic order is undecided, since the lowest states are too close to rank with confidence."]}, "run_times": {"this_calculation": ["r²SCAN single point with force-theorem magnetic anisotropy, stopped by an error (10 atoms, 256 k-points, spin-polarised): 40 s on 16 vCPUs (AMD EPYC)."]}}